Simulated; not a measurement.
{"formula": "AgSO4", "space_group": "P-1", "property": "orbital make-up of the electronic states", "method": {"name": "r²SCAN, with Löwdin's projections of the states", "program": "our DFT code", "known_error": "In our tests on 61 crystals, our DFT code and VASP agreed within 0.05 eV on a centre and 1 point on a share nine times in ten, but another choice of orbitals often changes a share by 10 to 60% of itself, and typically moves a centre by 0.1 eV, or by 0.3 for an early metal's d and 0.7 for a metal's p."}, "notes": ["Our DFT code projects the states on free atoms' orbitals, made orthogonal by Löwdin's method, and our own script averages over energy, so counts and shares are approximate.", "A shell's centre is the mean energy of the middle 80% of its filled states, over all its element's atoms, and its marks are the means around their 10% and 90% points. Its count includes its share of the bonds, so a formally empty shell has one too.", "What a shell has below the lowest energy that is counted, as in the 2s bands of N, O and F, is left out, so its count can be short.", "Energies are from the valence-band top, and states are counted down to −12 eV. A shell may have gaps between its marks, so its centre is a mean and needn't be a level. Weight in a distant band can pull a mark far out, and the centre too.", "The shares of the highest filled and the lowest empty state are means over any states that are degenerate with them. Those within 0.3 eV can differ, since a flatter band nearby can outweigh that state.", "The rest of the states lies in shells that aren't named, such as most elements' outer s, or in no orbital, as between the atoms. Most metals' empty p shells aren't projected on, so their neighbours' counts and shares take in part of that weight.", "The remaining notes are on the crystal's structure and ground state.", "r²SCAN can choose the wrong magnetic order, or give one to a crystal that really has none."], "caution": "The crystal's structure or ground state is in some doubt; see the notes after the results.", "structure": {"cell": {"a": 4.683, "b": 4.774, "c": 8.202, "alpha": 74.15, "beta": 84.31, "gamma": 68.44}, "sites": [["Ag", "1a", 0, 0, 0], ["Ag", "1f", 0.5, 0, 0.5], ["S", "2i", 0.0832, 0.6058, 0.7408], ["O", "2i", 0.0935, 0.2827, 0.7611], ["O", "2i", 0.2262, 0.6156, 0.8916], ["O", "2i", 0.2376, 0.1692, 0.2704], ["O", "2i", 0.2556, 0.6756, 0.5839]], "relaxed_in": "r²SCAN", "starting_structure": "a calculated one from the Materials Project"}, "values": {"filled_shells": {"Ag 4d": {"electrons_per_atom": 9.4, "centre_eV": -2.83, "lower_mark_eV": -5.0, "upper_mark_eV": -1.3}, "S 3p": {"electrons_per_atom": 1.2, "centre_eV": -6.79, "lower_mark_eV": -7.6, "upper_mark_eV": -3.6}, "O 2p": {"electrons_per_atom": 4.8, "centre_eV": -3.66, "lower_mark_eV": -7.6, "upper_mark_eV": -0.9}}, "shares_within_0.3_eV_of_the_valence_band_top_percent": {"O 2p": 60, "Ag 4d": 35, "S 3p": 1, "the rest": 4}, "shares_within_0.3_eV_of_the_conduction_band_bottom_percent": {"O 2p": 48, "Ag 4d": 47, "S 3p": 1, "the rest": 5}, "shares_of_the_highest_filled_state_percent": {"O 2p": 64, "Ag 4d": 32, "the rest": 3}, "shares_of_the_lowest_empty_state_percent": {"Ag 4d": 49, "O 2p": 44, "S 3p": 2, "the rest": 5}}, "ground_state": {"method": "r²SCAN", "program": "our DFT code", "energy_above_hull_meV_per_atom": 0, "magnetic_order": "antiferromagnetic"}, "notes_on_the_results": {"notes": ["The remaining notes are on the crystal's structure and ground state.", "Without a U, the gap in r²SCAN of a compound with moments on an open d shell can be several times too narrow."]}, "run_times": {"this_property": ["Our DFT code, r²SCAN single point with density of states (24 atoms, 96 k-points, 616-point k-mesh for the density of states, spin-polarised): 91 s on 16 vCPUs (AMD EPYC)."]}}